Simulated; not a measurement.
{"formula": "MgZr2Pt9", "space_group": "P4/mmm", "property": "electric field gradients and quadrupole couplings", "method": {"name": "r²SCAN", "program": "dft", "known_error": "These runs use's own PAW data, which differ from the ground state's."}, "notes": ["The gradients are for atoms at rest. Vzz is the tensor's principal value of largest size. A coupling is the size of eQVzz/h, for the isotope's tabulated quadrupole moment Q (Stone, IAEA, INDC(NDS)-0833, 2021). A site's number counts its element's sites in the structure's order.", "Spin–orbit coupling is left out, which can move the gradients at and beside Pt. In our tests it moved some heavy elements' by next to nothing, and Bi's in Bi₂Se₃ by over half."], "caution": "Some of these results are doubtful; see the notes after them.", "values": {"sites": {"Mg": {"Vzz_1e21_V_per_m2": 0.11, "asymmetry": 0.0, "isotope": "25Mg", "quadrupole_coupling_size_MHz": 0.53, "highest_NQR_line_MHz": 0.159}, "Zr": {"Vzz_1e21_V_per_m2": null}, "Pt1": {"Vzz_1e21_V_per_m2": -1.49, "asymmetry": 0.0, "Vzz_axis": "along c"}, "Pt2": {"Vzz_1e21_V_per_m2": -6.18, "asymmetry": 0.28, "Vzz_axis": "at right angles to c"}, "Pt3": {"Vzz_1e21_V_per_m2": -8.81, "asymmetry": 0.0, "Vzz_axis": "along c"}, "Pt4": {"Vzz_1e21_V_per_m2": -7.41, "asymmetry": 0.09, "Vzz_axis": "at right angles to c"}}}, "structure": {"cell": {"a": 3.997, "c": 11.932}, "sites": [["Mg", "1a", 0, 0, 0], ["Zr", "2g", 0, 0, 0.327], ["Pt", "1c", 0.5, 0.5, 0], ["Pt", "2e", 0, 0.5, 0.5], ["Pt", "2h", 0.5, 0.5, 0.3322], ["Pt", "4i", 0, 0.5, 0.1639]], "relaxed_in": "r²SCAN", "starting_structure": "a calculated one from the Alexandria database"}, "ground_state": {"method": "r²SCAN", "program": "dft", "energy_above_hull_meV_per_atom": 0, "magnetic_order": "none"}, "notes_on_the_results": {"notes": ["In 10²¹ V/m², Vzz comes out as −0.19 (asymmetry 0.00) at Zr. That isn't given as a value, since it changes much with the k-points.", "By Löwdin's projections in the DFT code, Pt2's d orbitals hold 8.98 electrons, and dxy + dx²−y² − (dxz + dyz)/2 − dz² is +0.02, with z along the axis of Vzz; Pt3's d orbitals hold 8.97 electrons, and dxy + dx²−y² − (dxz + dyz)/2 − dz² is 0.00, with z along the axis of Vzz; Pt4's d orbitals hold 9.02 electrons, and dxy + dx²−y² − (dxz + dyz)/2 − dz² is +0.07, with z along the axis of Vzz. These counts move charge from anions to cations, so they compare only between sites with like neighbours, and to about 0.03 electron. A positive imbalance makes Vzz more positive, but uneven p orbitals, which aren't counted, often outweigh it.", "The gradient at Pt1, Pt2, Pt3 and Pt4 is what is left of large parts that cancel.", "At Mg, a coarser mesh of k-points may change the gradient by up to a quarter, or by 0.04 × 10²¹ V/m² where it is small.", "We haven't compared a gradient at Pt1, Pt2, Pt3 and Pt4 with measurement, so the known error doesn't cover it."]}, "run_times": {"this_property": ["r²SCAN single point with electric field gradients (12 atoms, 968 k-points): 1.7 min on 4 vCPUs (Intel Xeon).", "r²SCAN single point with electric field gradients on a coarser k-mesh as a check (12 atoms, 486 k-points): 31 s on 4 vCPUs (Intel Xeon).", "r²SCAN single point (12 atoms, 486 k-points): 30 s on 4 vCPUs (AMD EPYC).", "Together these used 11 vCPU-minutes."]}}